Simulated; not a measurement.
{"material": "amorphous Al₃₄Sn₃₂In₂₀Ga₁₄ oxide", "nominal_atomic_percent": {"Al": 12.78, "Ga": 5.26, "In": 7.52, "O": 62.41, "Sn": 12.03}, "how_its_cells_were_made": "The learned potential PET-MAD-S 1.6 cooled 6 melts of about 100 atoms (starting temperature 3400 to 4000 K) at 75 to 88 K/ps, with its pressure corrected to DFT's, to 45% of their starting temperature, and then to 300 K in a few ps. VASP, in r²SCAN+rVV10 without spin, then relaxed each glass's atoms and volume at 0 K. Springs kept the hot anions from pairing. So fast a quench leaves more disorder than a real glass has, and the composition may really crystallise or unmix.", "cell": "Number 3 of 6. One cell's values scatter about the glass's.", "atoms_in_the_cell": {"Al": 13, "Ga": 5, "In": 8, "O": 63, "Sn": 12}, "structure": {"method": "A learned potential's quench, last relaxed in r²SCAN+rVV10 by our DFT code.", "cubic_cell_side_angstrom": 10.786, "positions_angstrom": {"Al": [[3.11, 10.0, 3.42], [1.6, 10.03, 6.28], [6.46, 9.92, 3.53], [1.18, 1.63, 8.55], [2.4, 9.44, 0.92], [7.52, 0.77, 5.35], [9.08, 3.64, 0.45], [7.26, 4.71, 2.73], [5.59, 2.05, 3.21], [2.39, 1.75, 5.77], [1.69, 4.43, 0.87], [1.89, 7.0, 2.67], [5.58, 6.31, 7.65]], "Ga": [[10.26, 4.47, 7.61], [9.95, 10.76, 4.07], [9.05, 7.25, 7.76], [10.76, 6.26, 10.59], [9.22, 3.38, 5.25]], "In": [[7.58, 5.9, 10.27], [1.94, 7.31, 7.63], [1.79, 2.1, 2.93], [5.13, 7.53, 2.1], [10.36, 0.63, 0.87], [7.09, 0.59, 0.67], [4.53, 9.17, 9.54], [1.63, 4.83, 4.97]], "O": [[0.22, 0.8, 2.83], [8.14, 10.27, 4.17], [3.03, 10.41, 10.23], [1.92, 4.28, 2.79], [0.8, 7.49, 9.48], [3.64, 8.05, 0.45], [8.73, 6.95, 3.62], [10.69, 4.37, 0.25], [8.2, 4.88, 1.33], [1.8, 2.47, 0.84], [6.85, 8.66, 2.34], [6.19, 0.58, 2.56], [3.62, 4.51, 0.85], [0.81, 3.32, 8.13], [2.87, 8.7, 6.01], [3.56, 6.43, 2.85], [4.67, 9.15, 3.67], [3.02, 0.15, 1.9], [5.73, 6.38, 0.36], [2.79, 2.16, 9.18], [5.95, 3.59, 2.46], [4.08, 7.34, 8.55], [9.1, 8.98, 8.57], [2.19, 8.74, 2.6], [0.68, 9.57, 0.49], [2.28, 5.41, 6.9], [10.26, 8.95, 3.15], [6.02, 10.45, 5.21], [6.43, 9.59, 10.22], [7.99, 4.44, 4.33], [5.57, 7.29, 6.05], [4.67, 4.94, 8.6], [8.04, 3.81, 9.78], [7.94, 0.91, 9.56], [7.09, 6.88, 8.48], [2.66, 0.21, 4.84], [0.06, 9.76, 5.43], [9.09, 1.63, 4.84], [0.07, 0.68, 9.5], [1.03, 6.7, 4.18], [6.2, 6.04, 3.29], [5.82, 2.54, 7.71], [9.16, 7.19, 0.33], [8.37, 7.56, 6.05], [6.31, 2.17, 4.85], [8.86, 3.31, 7.13], [2.17, 5.16, 9.78], [1.53, 9.38, 7.95], [6.44, 5.08, 6.52], [3.48, 2.79, 6.65], [10.41, 4.71, 5.75], [1.5, 0.89, 7.0], [7.84, 0.61, 7.07], [1.27, 6.28, 1.19], [8.76, 10.07, 0.99], [10.76, 7.3, 6.76], [5.46, 9.71, 7.73], [3.87, 2.36, 3.21], [5.36, 1.68, 0.12], [1.33, 2.74, 4.87], [8.88, 2.06, 1.11], [9.66, 5.78, 8.77], [4.14, 4.57, 4.83]], "Sn": [[3.95, 6.05, 10.29], [2.84, 3.98, 8.24], [0.17, 9.4, 9.36], [7.37, 10.06, 8.5], [5.32, 3.46, 6.05], [4.8, 9.09, 5.92], [8.81, 8.31, 1.97], [10.22, 7.77, 4.86], [3.47, 1.47, 0.19], [4.06, 4.46, 2.84], [7.61, 2.45, 8.37], [7.2, 6.31, 5.02]]}}, "density": {"method": "The volume that VASP's r²SCAN+rVV10 gave after the learned potential's quench.", "known_error": "It was 4% from the measured density (root mean square) in 45 oxide glasses and dense films.", "g_per_cm3": 5.36}, "thermal_conductivity": {"method": "Calculated by the harmonic theory of Allen and Feldman, in r²SCAN+rVV10 without spin, by our plane-wave PAW DFT code. That relaxed the cell's atoms again at its volume, to 0.003 eV/Å, and found its force constants by perturbation theory, at 500 eV and Γ. They were interpolated to 4×4×4 wavevectors, with the long-ranged forces of the Born charges. A mode's diffusivity sums its couplings to the others by the heat flux, and we gave that sum's delta function a Gaussian's standard deviation of 1.2 meV, which is four spacings of the lower half of the modes. The modes have Bose–Einstein statistics, and the structure is frozen at every temperature. Anharmonicity, the long free paths of sound waves, any electrons' heat and a film's interfaces are left out.", "known_error": "It usually reads low, and it failed its check on films. For about 55 bulk oxide glasses at room temperature, it gave a median 0.8 of the measured value, and 0.65 to 1.1 for eight in ten. About a quarter of those were measured as diffusivities, which we multiplied by our own heat capacities. For 19 oxide and nitride films the median was 0.8 too, but that range was 0.5 to 1.6, and it predicted the changes between one laboratory's films no better than assuming none. In–Zn and In–Ga–Zn oxides read 0.45 to 0.75, and no oxide of Hf or Zr could be checked. Other temperatures are nearly unchecked, and the cold values can be much lower still, as Si₃N₄'s was at 100 K.", "at_300_k_w_per_m_k": 0.789, "along_x_y_and_z_at_300_k_w_per_m_k": [0.712, 0.82, 0.834], "by_temperature_w_per_m_k": {"100 K": 0.388, "150 K": 0.541, "200 K": 0.652, "250 K": 0.732, "300 K": 0.789, "400 K": 0.861, "500 K": 0.901, "600 K": 0.926}}, "dielectric_response": {"method": "Perturbation theory in r²SCAN+rVV10 by our DFT code, on a shifted 2×2×2 mesh, with the ions' part from the harmonic modes at Γ. One soft mode can dominate that part in a cell.", "known_error": "These weren't themselves checked against measurements. In 356 oxide cells both constants were a median 2% above those of a method in VASP, whose static constant erred by about 25% against measured oxides. That one was 1.6 to 1.8 times too high for five of nine films with much La or Zr, and only 0.4 to 0.6 of the four highest measured constants, those of Nb₂O₅, SrTa₂O₆, LaLuO₃ and a bismuth borate.", "electronic_dielectric_constant": 3.66, "static_dielectric_constant": 10.9, "mean_born_charges_e": {"Al": 2.83, "Ga": 3.02, "In": 3.27, "O": -1.98, "Sn": 3.88}}, "run_times": ["r²SCAN+rVV10 relaxation, perturbation theory with a field and Allen–Feldman sums in our DFT code (101 atoms): 528 s on 16 vCPUs (AMD EPYC)."]}